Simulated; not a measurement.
{"formula": "PrRhSi2", "space_group": "Cmcm", "property": "relaxed structure and formation energy", "method": {"name": "r²SCAN", "program": "our DFT code", "known_error": "On compounds of trivalent lanthanides with 4f in the core in our tests, it missed measured volumes by 1.5% and five formation enthalpies by 0.1 eV per atom on average. Its competing phases and elements may have used one too. Put on one zero, their energies agreed within 0.13 meV per atom in nine of ten, but about one magnetic run in fifty ended in another state."}, "notes": ["A learned potential took the relaxation's first steps, and DFT finished it. No distortion of lower symmetry was looked for, except any that an order of spins or orbitals brings, so the crystal may be unstable against one.", "The hull is built from a list of measured and predicted phases of these elements, in the same method. Most of those were relaxed by a learned potential and then loosely by DFT, which in a few left the potential's cell as it was.", "The states at the Fermi level are averaged over about 0.1 eV.", "A label such as Si1 counts that element's sites, in the structure's order.", "The formation energy is relative to double hcp Pr, fcc Rh and diamond Si.", "Our list of phases has no other structure of this formula, so none was compared.", "Pr is calculated as trivalent, with its 4f electrons held in the core, so their moment and levels are left out. Its PAW file is pslibrary's, regenerated with an added f projector that was set by agreement with VASP.", "Holding 4f in the core leaves false steps in formation energy from one lanthanide to the next. The energy above the hull mostly cancels these steps. A frozen 4f shell overstates the lanthanides' contraction. In our r²SCAN tests against measured cells, insulators' volumes were typically 2% too large with Pr or Nd and 1 to 2% too small with Dy to Tm, against 0.5% too large with Y, La or Lu."], "values": {"formation_energy_eV_per_atom": -0.981, "energy_above_hull_meV_per_atom": 1, "band_gap_eV": 0.0, "states_at_fermi_level_per_eV_per_atom": 0.43, "unenhanced_sommerfeld_coefficient_mJ_per_K2_per_mol_of_atoms": 1.01, "density_g_per_cm3": 6.6, "volume_Å3_per_atom": 18.87, "magnetic_order_without_4f_moments": "none", "dimensions_of_bonding": 3, "is_polar": false, "nearest_neighbours_Å": {"Rh–Si": 2.36, "Pr–Si": 3.19}, "neighbours": {"Pr": "10 Si at 3.19 to 3.26 Å and 4 Rh at 3.25 Å", "Rh": "5 Si (1 at 2.36, 2 at 2.40 and 2 at 2.44 Å) and 4 Pr at 3.25 Å", "Si1": "1 Rh at 2.36 Å, 2 Si at 2.49 Å and 6 Pr (4 at 3.19 and 2 at 3.26 Å)", "Si2": "4 Rh (2 at 2.40 and 2 at 2.44 Å), 4 Si at 3.00 Å and 4 Pr (2 at 3.20 and 2 at 3.25 Å)"}, "shortest_distances_of_other_pairs_Å": {"Rh–Rh": 3.8}, "lowest_mixture_of_other_formulas": [{"formula": "Pr2Rh3Si5", "space_group": "Ibam", "share_of_atoms": 0.625, "formation_energy_eV_per_atom": -0.995, "structure_is_by_analogy": true}, {"formula": "Pr2RhSi3", "space_group": "P6/mmm", "share_of_atoms": 0.375, "formation_energy_eV_per_atom": -0.96, "structure_is_by_analogy": true}], "energy_above_that_mixture_meV_per_atom": 1}, "structure": {"cell": {"a": 4.293, "b": 16.811, "c": 4.184}, "sites": [["Pr", "4c", 0, 0.1056, 0.25], ["Rh", "4c", 0, 0.3194, 0.25], ["Si", "4c", 0, 0.4597, 0.25], ["Si", "4c", 0, 0.7507, 0.25]], "relaxed_in": "r²SCAN", "before_relaxation": {"source": "a calculated one from the Materials Project", "space_group": "Cmcm", "cell": {"a": 4.295, "b": 16.809, "c": 4.186}, "sites": [["Pr", "4c", 0, 0.106, 0.25], ["Rh", "4c", 0, 0.3196, 0.25], ["Si", "4c", 0, 0.4597, 0.25], ["Si", "4c", 0, 0.7506, 0.25]]}}, "notes_on_the_results": {"notes": ["The relaxed crystal is itself among the listed phases, one from the Materials Project, and the Materials Project or the COD lists a sample in its space group.", "No lower state came from starting with parallel or opposed spins."]}, "run_times": {"relaxation_and_ground_state": ["The learned potential PET-OMat, first guess at the structure, which DFT may not use (8 atoms): 8 s on 4 vCPUs (Intel Xeon).", "Our DFT code, r²SCAN single point, 8 runs (8 atoms): from 10 s (64 k-points, spin-polarised) to 21 s (280 k-points, spin-polarised, light settings) on 4 vCPUs (AMD EPYC), summing to 1.9 min.", "Our DFT code, r²SCAN single point, 4 runs (16 atoms, spin-polarised, light settings): from 12 s (140 k-points) to 20 s (144 k-points) on 16 vCPUs (AMD EPYC), summing to 61 s.", "Our DFT code, r²SCAN relaxation (8 atoms, 280 k-points, 5 steps): 8 s on 16 vCPUs (AMD EPYC).", "Our DFT code, r²SCAN single point with band energies (8 atoms, 270 k-points, bands at 262 k-points): 10 s on 16 vCPUs (AMD EPYC).", "Together these used 29 vCPU-minutes."]}}